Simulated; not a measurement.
{"formula": "Cu7Ti10S20", "space_group": "Cm", "property": "Bader charges", "method": {"name": "r²SCAN, with Bader's analysis of the density", "program": "our DFT code", "known_error": "In our tests on over 100 crystals, our DFT code's and VASP's mean charges of an element differed by 0.01 e in the median, and by about 0.3 e at most, in perchlorates, where our DFT code's match a calculation with all the electrons."}, "notes": ["Sites are numbered by element in the order of the structure's list, and are given only where an element's atoms differ by 0.05 e or more.", "A Bader charge is not an oxidation state: in a salt it's usually smaller, and in an alloy it also counts how the atoms share the space.", "Our own script averages the atoms' charges, and gives any maximum of the density on a bond between two like atoms of a non-metal or metalloid to those atoms.", "Electrons between the atoms, as in an electride, count as an atom's unless the density has a maximum there.", "The remaining notes are on the crystal's structure and ground state.", "Without a U, r²SCAN can turn an insulating sulfide or selenide with moments into a metal, as r²SCAN did GaV₄S₈ in our tests, though most such metals had no gap in HSE06 either."], "caution": "The crystal's structure or ground state is in some doubt; see the notes after the results.", "values": {"mean_charges_e": {"Cu": 0.57, "Ti": 1.74, "S": -1.07}, "charges_of_unlike_sites_e": {"Ti1": 1.72, "Ti2": 1.78, "Ti3": 1.72, "Ti4": 1.73, "Ti5": 1.74, "Ti6": 1.73, "Ti7": 1.79, "Ti8": 1.78, "Ti9": 1.68, "Ti10": 1.73, "S1": -1.12, "S2": -1.09, "S3": -1.06, "S4": -1.04, "S5": -1.05, "S6": -1.0, "S7": -1.09, "S8": -1.05, "S9": -1.06, "S10": -1.09, "S11": -1.13, "S12": -1.07, "S13": -1.09, "S14": -1.06, "S15": -1.04, "S16": -1.04, "S17": -1.08, "S18": -1.06, "S19": -1.06, "S20": -1.09}, "mean_basin_volumes_Å3": {"Cu": 13.5, "Ti": 9.1, "S": 23.0}}, "structure": {"cell": {"a": 12.752, "b": 3.442, "c": 29.771, "beta": 98.69}, "sites": [["Cu", "2a", 0, 0, 0], ["Cu", "2a", 0.0006, 0, 0.2071], ["Cu", "2a", 0.0022, 0, 0.4036], ["Cu", "2a", 0.4216, 0, 0.8332], ["Cu", "2a", 0.4994, 0, 0.1043], ["Cu", "2a", 0.5029, 0, 0.7029], ["Cu", "2a", 0.9212, 0, 0.5339], ["Ti", "2a", 0.2081, 0, 0.8176], ["Ti", "2a", 0.2119, 0, 0.6185], ["Ti", "2a", 0.2145, 0, 0.0183], ["Ti", "2a", 0.2159, 0, 0.4188], ["Ti", "2a", 0.2162, 0, 0.22], ["Ti", "2a", 0.7074, 0, 0.5183], ["Ti", "2a", 0.7116, 0, 0.3194], ["Ti", "2a", 0.7121, 0, 0.9171], ["Ti", "2a", 0.7138, 0, 0.1181], ["Ti", "2a", 0.7166, 0, 0.7185], ["S", "2a", 0.0941, 0, 0.1447], ["S", "2a", 0.0959, 0, 0.7441], ["S", "2a", 0.0955, 0, 0.5444], ["S", "2a", 0.0986, 0, 0.3447], ["S", "2a", 0.0998, 0, 0.9427], ["S", "2a", 0.3226, 0, 0.2929], ["S", "2a", 0.3263, 0, 0.0923], ["S", "2a", 0.325, 0, 0.8924], ["S", "2a", 0.3286, 0, 0.6923], ["S", "2a", 0.328, 0, 0.4926], ["S", "2a", 0.5933, 0, 0.0431], ["S", "2a", 0.5958, 0, 0.2455], ["S", "2a", 0.5954, 0, 0.4449], ["S", "2a", 0.5957, 0, 0.8436], ["S", "2a", 0.5996, 0, 0.6438], ["S", "2a", 0.8243, 0, 0.593], ["S", "2a", 0.8268, 0, 0.1926], ["S", "2a", 0.8264, 0, 0.9923], ["S", "2a", 0.8283, 0, 0.3927], ["S", "2a", 0.8288, 0, 0.7919]], "relaxed_in": "r²SCAN", "starting_structure": "a calculated one from the Materials Project"}, "ground_state": {"method": "r²SCAN", "program": "our DFT code", "energy_above_hull_meV_per_atom": 51, "magnetic_order": "antiferromagnetic", "kind_of_order_is_decided_in_this_method": false}, "notes_on_the_results": {"notes": ["The remaining notes are on the crystal's structure and ground state.", "The magnetic order is undecided, since the lowest states are too close to rank with confidence. DFT often gives a metal weak moments that the real one lacks, so this one's may not be real."]}, "run_times": {"this_property": ["Our DFT code, r²SCAN single point with Bader charges (74 atoms, 80 k-points, spin-polarised): 45 min on 32 vCPUs (Intel Xeon)."]}}